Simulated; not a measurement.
{"formula": "BaTiSe2S", "space_group": "P4/mmm", "property": "band gap", "method": {"name": "HSE06, without phonons or spin–orbit coupling, but for the values that name the coupling", "program": "dft", "known_error": "In our tests on 27 semiconductors to which it gave under 1 eV, HSE06 missed the measured gap by 0.2 eV on average."}, "notes": ["The change that spin–orbit coupling makes to the gap is from HSE06 made self-consistent with it.", "In our tests on 16 gaps under 4 eV, HSE06 with the coupling was 0.2 eV narrower than measured on average, and it can be 1 eV narrower in an ionic crystal."], "caution": "Some of these results are doubtful; see the notes after them.", "structure": {"cell": {"a": 5.074, "c": 4.732}, "sites": [["Ba", "1a", 0, 0, 0], ["Ti", "1d", 0.5, 0.5, 0.5], ["Se", "2e", 0, 0.5, 0.5], ["S", "1c", 0.5, 0.5, 0]], "relaxed_in": "r²SCAN+rVV10", "starting_structure": "a calculated one from the Alexandria database"}, "values": {"band_gap_eV": 0.11, "gap_type": "indirect", "valence_top_at": "A", "conduction_bottom_at": "Γ", "least_direct_gap_eV": 0.39, "least_direct_gap_at": "Γ", "band_gap_with_spin_orbit_eV": 0.0}, "ground_state": {"method": "r²SCAN+rVV10", "program": "dft", "energy_above_hull_meV_per_atom": 82, "band_gap_eV": 0.0, "magnetic_order": "none"}, "notes_on_the_results": {"notes": ["With the coupling, the bands touch or nearly do, so any gap is under 0.05 eV.", "The real crystal may still have a narrow gap."]}, "run_times": {"this_property": ["HSE06 single point, 2 runs (5 atoms, 128 k-points): 7 to 12 s each on 16 vCPUs.", "HSE06 single point with band energies, 3 runs (5 atoms, 128 k-points, bands at 3 k-points): 15 to 32 s each on 16 vCPUs (Intel Xeon), summing to 66 s.", "r²SCAN+SOC single point with band energies (5 atoms, 250 k-points, with a search for the band edges over many further k-points): 5 s on 16 vCPUs (AMD EPYC).", "HSE06+SOC single point with band energies (5 atoms, 128 k-points, bands at 1 k-point): 47 s on 16 vCPUs (AMD EPYC).", "r²SCAN single point, 2 runs (5 atoms): 7 s (5×5×5 k-mesh) and 15 s (686 k-points) on 4 vCPUs (Intel Xeon).", "r²SCAN single point with band energies, 2 runs (5 atoms, 360 k-points): 14 s (bands at 12 k-points) and 15 s (bands at 183 k-points) on 4 vCPUs (Intel Xeon).", "r²SCAN single point with band energies (5 atoms, 360 k-points, bands at 525 k-points): 6 s on 16 vCPUs (AMD EPYC).", "Together these used 42 vCPU-minutes."]}}